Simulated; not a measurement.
{"formula": "Tl2CrUCl8", "space_group": "P-1", "property": "refractive index and optical absorption", "method": {"name": "r²SCAN+U+rVV10 by independent particles, moved to HSE06's gap, without excitons, local fields, phonons or spin–orbit coupling", "program": "dft", "known_error": "We have no test on magnets, and in our tests on 54 other crystals with direct gaps over 1.2 eV, it missed the refractive index measured below the gap by 3% on average."}, "notes": ["Spin–orbit coupling, which is left out, splits a partly filled f shell, and may change the gap and this spectrum markedly.", "The onsets share the error of HSE06's gap. We have no test on such magnets, and in our tests on four magnetic dioxides of actinides HSE06 missed the measured gap by 0.3 eV on average.", "Coordinates of k are in the reciprocal axes of the conventional cell.", "The remaining notes are on the crystal's structure and ground state.", "A partly filled 5f shell has several states in r²SCAN, and a calculation can end in one that is up to 0.1 eV per atom above the lowest, with another gap and another ranking of the magnetic orders. In our tests against measurement, r²SCAN bound uranium's fluorides and chlorides too strongly, by 0.06 to 0.24 eV per atom, and most at its highest valences.", "The ground state's moments on uranium are the spins alone, without the orbital moments that spin–orbit coupling brings. The real moments on uranium, and their order, may be quite different, or they may vanish.", "r²SCAN puts the filled 5f levels of uranium too high and the empty ones too low, so the real gap may be much wider than r²SCAN's, as it was by 1.5 to 2 eV in our tests of three dioxides.", "r²SCAN+U+rVV10 can choose the wrong magnetic order, or give one to a crystal that really has none."], "caution": "The crystal's structure or ground state is in some doubt; see the notes after the results.", "structure": {"cell": {"a": 6.584, "b": 7.307, "c": 8.054, "alpha": 74.96, "beta": 71.6, "gamma": 75.06}, "sites": [["Tl", "2i", 0.3981, 0.3797, 0.8231], ["Cr", "1a", 0, 0, 0], ["U", "1b", 0, 0, 0.5], ["Cl", "2i", 0.1472, 0.6685, 0.0614], ["Cl", "2i", 0.1821, 0.6391, 0.5229], ["Cl", "2i", 0.2476, 0.0379, 0.6964], ["Cl", "2i", 0.275, 0.076, 0.1866]], "relaxed_in": "r²SCAN+U+rVV10 (U = 1 eV on Cr)", "starting_structure": "a calculated one from the Alexandria database"}, "values": {"refractive_index_at_long_wavelengths": 1.88, "electronic_permittivity": 3.52, "refractive_index_at_589_nm": 1.95, "refractive_index_at_589_nm_by_polarisation": {"at 29° from a": 1.85, "at 43° from b": 1.94, "at 9° from c": 2.05}, "birefringence_at_long_wavelengths": 0.114, "birefringence_at_589_nm": 0.206, "abbe_number": null, "onset_of_direct_absorption_at_1_per_μm_eV": 2.52, "onset_above_band_gap_eV": 0.0, "onset_of_direct_absorption_at_10_per_μm_eV": 2.53, "direct_absorption_at_589_nm_per_μm": 0, "efficiency_of_an_ideal_solar_cell_0.5_μm_thick_by_direct_absorption_percent": 6.3}, "ground_state": {"method": "r²SCAN+U+rVV10", "program": "dft", "energy_above_hull_meV_per_atom": 58, "magnetic_order": "ferromagnetic", "kind_of_order_is_decided_in_this_method": false}, "notes_on_the_results": {"notes": ["Every transition is moved up by 1.71 eV, which makes the least direct gap 2.52 eV, as in HSE06. That is also its band gap.", "The transition across r²SCAN+U+rVV10's least direct gap, at a point near k = (−0.36, 0.15, 0.06), is weak: its Kane energy 2|p|²/m is 0.06 eV, as a mean over polarisations. No transition at that point up to 3.0 eV higher has a mean Kane energy of 1 eV. But absorption is strong just above that gap, so the transition across the least direct gap doesn't describe the edge.", "Some polarisation reaches 1 per μm at 2.52 eV, and each has done so by 3.25 eV. But they don't all reach it at once until 3.90 eV.", "Up to 10 eV, the mean ε₂, smoothed by 0.1 eV, has peaks of 0.68 at 4.0 eV, 1.4 at 5.5 eV and 5.7 at 8.4 eV.", "The mean index rises by 0.2619 from 656 to 486 nm, for an Abbe number of 3.6, which doesn't count, since the crystal absorbs at or near those wavelengths.", "Sunlight (AM1.5G) offers 6.0 mA/cm² above the band gap of 2.52 eV, of which a film 500 nm thick on a mirror, with no reflection at its front, absorbs 3.1. With only the radiative loss of a perfect absorber with that gap, a film's efficiency would be 6.3%. That is as uncertain as the absorption near the edge.", "The shift exceeds the gap that it corrects, so the strength of the absorption near the edge is uncertain. Where that absorption is strong, the index is uncertain too, even at long wavelengths. In a magnet one shift for all transitions is crude, and those within an ion's own shell, which colour many such crystals, are missing. With Tl and uranium, spin–orbit coupling could lower the edge by anything from almost nothing to about 1.2 eV, and no value from this spectrum is corrected for that. If p, d or f levels of Tl and uranium form a band edge, spin–orbit coupling mixes them, which can brighten a weak or forbidden transition, though not one that parity forbids, and can shrink the spread between polarisations. r²SCAN+U+rVV10 misplaces the f levels of uranium, so the transitions from or to them are unreliable.", "The remaining notes are on the crystal's structure and ground state.", "The magnetic order is undecided, since the lowest states are too close to rank with confidence."]}, "run_times": {"this_property": ["HSE06 single point with band energies, 2 runs (12 atoms, 36 k-points, bands at 9 k-points, spin-polarised): 21 to 30 min each on 16 vCPUs (Intel Xeon).", "PBEsol+U single point, 2 runs (12 atoms, 8 k-points, spin-polarised): 25 s to 1.9 min each on 4 vCPUs (Intel Xeon).", "PBEsol+U search for the lowest filling of the orbitals (12 atoms, 8 k-points, spin-polarised, light settings): 2.9 min on 4 vCPUs (Intel Xeon).", "r²SCAN+U+rVV10 single point with independent-particle optics, 2 runs (12 atoms, 144 k-points, spin-polarised): 3.8 min (1 k-point for the optics, 37 empty bands) and 29 min (79 empty bands, k·p interpolation between the k-points) on 16 vCPUs (Intel Xeon).", "Together these used 23 vCPU-hours."]}}